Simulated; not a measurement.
{"material": "amorphous Si₅₉B₄₁ oxide", "family": "silicate glasses and oxynitrides", "design": {"base": "Si", "second": "B", "second_percent": 41, "third": null, "third_percent": 0, "fourth": null, "fourth_percent": 0, "nitrogen": 0}, "nominal_atomic_percent": {"B": 14.67, "O": 64.22, "Si": 21.11}, "method": "The learned potential PET-MAD-S 1.6 cooled 6 melts of about 100 atoms (starting temperature 4300 to 4500 K) at 120 K/ps, with its pressure corrected to DFT's, to 45% of their starting temperature, and then to 300 K in a few ps. r²SCAN+rVV10 then relaxed each glass's atoms and volume at 0 K. Springs kept the hot anions from pairing. So fast a quench leaves more disorder than a real glass has, and the composition may really crystallise or unmix. VASP then calculated the cells in r²SCAN+rVV10 at one k-point, without spin. A cell counts as relaxed if no force is over 0.15 eV/Å. A learned potential proposes how the ions follow a strain or a field, and directions in which it slides are pinned. That can leave one cell's modulus a fifth too high. The moduli are Voigt's averages, an upper bound. Neighbours are counted within 1.32 times the cation's usual distance to its three nearest anions, and their means are over the cations. The mean bond length averages each kind of bond's median. The formation energy is from the elements' crystals and molecules, whose runs had their own cutoff and k-meshes, with no correction. The electrons' responses are plain r²SCAN's. The spectrum is of independent electrons on a finer mesh, with the empty bands raised by HSE06's shift. Tauc's line is fitted where α is 30,000 to 200,000 per cm, and no gap is given where it ends well below the cells' lowest transitions. The index is at 633 nm, from ε∞ in a finite field, with that spectrum's dispersion.", "check_against_measurements": {"summary": "Against measurements on dense films and bulk glasses of oxides and oxynitrides, this method's mean error, and its root-mean-square error in a change, were: density 1% low and 5% (45 cases); Young's modulus 18% low and 21% (29 cases); index 1% high and 3% (34 cases); dielectric constant κ 3% low and 37% (76 cases); Tauc gap 13% low and 23% (31 cases, and 1 with no value). Over amorphous materials of all sorts, they were 1% high and 2% for 50 bond lengths, and 1% high and 13% for 53 coordination numbers. No formation energy or thermal conductivity was compared.", "properties": {"density": {"bar": "met", "least_change_taken_as_resolved": "12%"}, "Young's modulus": {"bar": "missed, with an error in a change of 21% (23% among films), against a bar of 11% and 64% for predicting no change", "least_change_taken_as_resolved": "26%"}, "refractive index": {"bar": "missed, with an error in a change of 4.1% among films, against a bar of 3.5% and 19% for predicting no change", "least_change_taken_as_resolved": "7%"}, "dielectric constant κ": {"bar": "missed, with an error in a change of 37% (45% among films), against a bar of 15% and 90% for predicting no change", "least_change_taken_as_resolved": "45%"}, "Tauc gap": {"bar": "missed, with an error in a change of 23%, against a bar of 9% and 39% for predicting no change", "least_change_taken_as_resolved": "26%"}, "mean bond length": {"bar": "missed, with an error in a change of 2.7% among films, against a bar of 2% and 22% for predicting no change", "least_change_taken_as_resolved": "4%"}, "mean coordination number": {"bar": "missed, with an error in a change of 13% (15% among films), against a bar of 10% and 69% for predicting no change", "least_change_taken_as_resolved": "17%"}}}, "density_g_per_cm3": {"mean": 2.074, "standard_error": 0.044, "cells": 6}, "youngs_modulus_gpa": {"mean": 43.288, "standard_error": 2.171, "cells": 6}, "refractive_index": {"mean": 1.471, "standard_error": 0.005, "cells": 4}, "static_dielectric_constant": {"mean": 3.671, "standard_error": 0.052, "cells": 4}, "tauc_gap_ev": {"mean": 8.287, "standard_error": 0.065, "cells": 4}, "mean_coordination": {"mean": 3.584, "standard_error": 0.007, "cells": 6}, "mean_bond_length_angstrom": {"mean": 1.533, "standard_error": 0.002, "cells": 6}, "formation_energy_ev_per_atom": {"mean": -2.795, "standard_error": 0.006, "cells": 6}, "reuss_lower_bound_on_youngs_modulus_gpa": 33.107, "neighbours": {"B": {"O": {"number": 2.989, "median_distance_angstrom": 1.368}}, "O": {"B": {"number": 0.685, "median_distance_angstrom": 1.368}, "Si": {"number": 1.312, "median_distance_angstrom": 1.619}}, "Si": {"O": {"number": 4.0, "median_distance_angstrom": 1.619}}}, "spectrum": {"note": "Near and below the gap it includes the defect states that so fast a quench leaves.", "photon_energy_ev": [7.3, 7.8, 8.3, 8.8, 9.3, 9.8, 10.3, 10.8, 11.3], "epsilon_2": [0.0, 0.004, 0.03, 0.148, 0.528, 1.066, 1.463, 1.585, 1.724]}, "notes_on_the_results": {"remarks": ["HSE06's highest filled and lowest empty levels at Γ, which may be a defect's, lie 7.49, 7.41, 7.26, 7.38 eV apart in the cells. It puts the six levels on each side of the gap 1.17 eV further apart, on average, than r²SCAN does.", "Tauc's line is fitted to the cells' mean r²SCAN spectrum of independent electrons, raised by that much, where α is 30,000 to 200,000 cm⁻¹. α first reaches 10,000 cm⁻¹ at 8.40 eV and 100,000 cm⁻¹ at 9.20 eV.", "The cells' own indices are 1.457, 1.479, 1.470, 1.477, and those cells' mean density is 2.132 g/cm³."]}, "run_times": ["melt and quench on the learned potential PET-MAD-S 1.6 (with VASP's single points, to correct its pressure), 2 runs (98 atoms): 6,881 to 7,261 s each on 4 vCPUs (AMD EPYC).", "r²SCAN+rVV10 relaxation in VASP, 6 runs (98 to 103 atoms): 209 to 1,478 s each on 16 vCPUs (AMD EPYC, Intel Xeon).", "r²SCAN response to a field in VASP, 4 runs (98 to 103 atoms): 693 to 1,328 s each on 16 vCPUs (AMD EPYC, Intel Xeon).", "r²SCAN response to a field in VASP (again, by damped steps, as the Born charges had missed their sum rule), 3 runs (98 to 103 atoms): 842 to 2,381 s each on 16 vCPUs (AMD EPYC, Intel Xeon).", "r²SCAN+rVV10 force constants in VASP, 4 runs (98 to 103 atoms): 321 to 613 s each on 16 vCPUs (AMD EPYC, Intel Xeon).", "r²SCAN+rVV10 elastic constants in VASP, 6 runs (98 to 103 atoms): 625 to 2,068 s each on 16 vCPUs (AMD EPYC, Intel Xeon).", "HSE06 levels in VASP, 4 runs (98 to 103 atoms): 84 to 139 s each on 16 vCPUs (AMD EPYC).", "r²SCAN optical spectrum in VASP, 4 runs (98 to 103 atoms): 345 to 473 s each on 16 vCPUs (AMD EPYC, Intel Xeon).", "melt and quench on the learned potential PET-MAD-S 1.6, 4 runs (98 to 103 atoms): 3,128 to 8,639 s each on 4 vCPUs (AMD EPYC, Intel Xeon)."]}